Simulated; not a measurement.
{"title": "A matched pair for the selective deposition of HfO₂: Hf(NMe₂)₄, with SiMe₃(NMe₂) as the inhibitor, on H-terminated Ge and on HfO₂", "precursor": "Hf(NMe₂)₄ [tetrakis(dimethylamido)hafnium]", "inhibitor": "SiMe₃(NMe₂) [(dimethylamino)trimethylsilane]", "co-reactant": "H₂O [water]", "series": ["Selective deposition: Hf(NMe₂)₄ [tetrakis(dimethylamido)hafnium], after SiMe₃(NMe₂) [(dimethylamino)trimethylsilane], on two surfaces. The first is each member in turn, and the second is amorphous HfO₂ with 6.7 OH per nm²"], "method": "Plane-wave PAW DFT, on periodic slabs. Learned potentials quenched any glass and proposed the poses and paths, and r²SCAN+rVV10 refined the lowest, so it gives the structures, bond lengths and charges. The other functionals' energies are single points on those structures, with hybrids only where the slab has a gap. A lower pose or path may exist, and only a few sorts of first reaction were searched. On a layer those were up to three sorts at what is left of the surface, and one attack on the inhibitor.", "known_errors": "Such calculations failed our test of whether they predict a measured selectivity. A kinetic rule, which we fixed beforehand, turned their energies into a call of growth on one surface, on the other, or with no selectivity. It was right for 22 of 50 published cases (44%), where always saying “no selectivity” is right for 25. Of the 25 selective cases it got 6 and had 3 backwards, and it called 9 of the other 25 selective. Where all the functionals agreed it was right for 19 of 38. On 24 further cases it got 11, as does that same guess. This tests the slabs, the energies and that rule together, and says nothing of any one energy's accuracy. The simpler comparisons of rates that are given here weren't tested themselves, and neither they nor the methods' agreement should be read as a forecast of whether or where a film grows. Each surface is one small, ideal patch, which is taken to stay as it is. A rate is that of the most reactive site that was found, however scarce, so a face with few such sites can seem as reactive as one with many. Steps, grain boundaries, dirt, later reactions, the precursor's decomposition in the gas and the growth of nuclei are left out, so a ratio of first steps' rates isn't a film's selectivity. This method's transition states missed our check against measurements: r²SCAN+rVV10 put 18 of 19, mostly of small molecules on silicon and metals, lower against the gas than experiments do, and was off by 0.38 eV on average (76% of their mean size, or 3.7 decades in a rate at 250 °C), and rev-vdW-DF2 by 0.30 eV (59%). A second check judged r²SCAN+rVV10's mean errors by pass marks that we fixed beforehand. Its measurements are mostly of small molecules, and its desorptions mostly of weakly bound ones, near 200 K. The 55 free-energy barriers to desorption from metals were 22% off, mostly too high, which passes, but is no better than guessing one value for all (rev-vdW-DF2 was 30% off, mostly too low, and misses). Without Au and Ag r²SCAN+rVV10's error is 32%, which would miss. The 31 on bare oxides and graphite were 18% off, which passes (rev-vdW-DF2 was 29% off, and misses). The 20 prefactors of desorption were 1.5 decades off, mostly too high, which only just passes, but is no better than guessing one value for all. The 16 free-energy barriers to a first reaction on metals were 26% off, mostly too low, which misses (rev-vdW-DF2 was 26% off, mostly too low, and misses). The 14 free-energy barriers to a layer's decomposition on metals were 51% off, mostly too high, which misses, and is no better than guessing one value for all (rev-vdW-DF2 was 50% off, and misses). The worst was four times too high, in a perfect layer that left its fragments no free site, and 3 more layers gave no value. The 10 chances that a precursor reacts at a collision were 4.2 decades off, too high in 8, which misses, and is no better than guessing one value for all (rev-vdW-DF2 was 4.0 decades off, too high in 8, and misses). About half of those references are our estimates from the dose that saturates a face, whereas the calculation is for its best site. The 12 chances that H₂ or CH₄ reacts at a collision with a metal were 1.6 decades off, too high in 12, which passes (rev-vdW-DF2 was 1.0 decades off, too high in 10, and passes). The 43 full layers' densities were 27% off, which misses. On metals the outcome was right for 42 of 43 molecules that react on heating, and 18 of 27 that leave whole, which misses. Another 5 of its slowest cases hadn't ended. No rate was checked for a precursor of Mo, Ru or Hf, on a native oxide, or for any precursor on a layer. Our H-terminated Ge(100) is taken to keep all its H, but a dimer's loss of H₂ costs only 1.3 eV on average in r²SCAN+rVV10. So a hot face has some bare dimers, whose reactions are left out, and can outweigh those that are given.", "definitions": "Energies are electronic ones, in eV, with no zero-point term. A binding energy, a top and a reaction energy count from the surface and the molecule apart, and are negative where they lie lower. A reaction's top is its highest saddle, or what stands in for one, and its products may lie higher still. Its barrier is that top above the whole molecule's bound state, as it's given. No barrier was searched between that state and the gas or a path's start, so the desorption barrier is taken as the binding's size. A reaction's values are those of the site where its path was followed, and its product may lie lower at another. A table of the fastest reaction's rates takes each method's own fastest at each temperature. But on a layer each reaction's way in from the gas was followed too, and gives the top where it's the harder step. A layer's loss counts from the intact layer, with any co-reactant apart. It's that of one of the better-held molecules, so a weaker one may go sooner, and the last ones later. A method that has no value for it is given r²SCAN+rVV10's in the fates. Those and the uptakes are a freshly dosed layer's, before any co-reactant. A star marks what is bound to the surface, and ·H a molecule or ligand that has taken up a hydrogen.", "rates": {"about": "Rates are by transition-state theory, from each named method's energies on r²SCAN+rVV10's structures, with a value for each temperature. The spread is the range of the methods' logarithms. rev-vdW-DF2 and optB88-vdW are close kin, so their agreement shows little. Gases are ideal, with their translation, rigid rotation, symmetry number and spin. Calculated vibrations are r²SCAN+rVV10's harmonic ones, of the whole molecule and of the surface's light atoms that it engages. A small imaginary one counts as real, and any under 50 cm⁻¹ is raised to that. Estimated vibrations come from a rule of ours, which turns a gas's rigid motions into soft vibrations and is fitted to calculated ones, so their prefactors are only typical ones. On 919 calculated states, most of them outside that fit, it misses the free energy's thermal part by 12% on average (about 13-fold in a rate at 280 °C), and by far more with bulky ligands, so it's shifted to match a like calculated state where there is one. For a bulky precursor that is bonded or reacting on an insulator's layer, that shift instead comes from fits of ours to how tightly its structure is held, made on about 4,000 calculated states. With each face left out in turn, they miss those states' thermal part by 5% on average (about threefold in a rate at 250 °C). They're less sure in the most crowded states, and at a top that is no saddle. Every site is taken to cover 0.2 nm², to match the calculated one, to ignore its neighbours and to trap each molecule that strikes it while it's empty. Desorption follows from that by detailed balance. “At once” marks a constant over kT/h, about 10¹³ s⁻¹, where this theory fails and no spread is given. A reaction's rate is how fast an unreacted site is converted for good, if that were its only reaction. A product can fall back until its by-product leaves, or until a further step uses it up, which is assumed to take a second. Only the time that a site spends unreacted is counted, so a rate can exceed that step's. A layer's group that leaves as a molecule counts as lost only once it's in the gas. The rate includes the wait for a molecule, so it can't exceed the collisions, and methods that all reach that limit may still differ on the barrier. Tunnelling, other conformers and a weakly bound molecule's free gliding are left out, so the spread isn't the whole error. These are single steps on an ideal face, and not rates of growth.", "celsius": [150, 250, 350], "pressures_Pa": {"precursor": 10, "inhibitor": 100, "co-reactant": 100}}, "surfaces": {"H-terminated Ge": {"is": "Ge(100)-(2×1), with one H on each dimer atom", "slab's_band_edges_from_the_vacuum_eV": {"r²SCAN+rVV10": {"highest_filled": -4.93, "lowest_empty": -3.54}, "HSE06-D3(BJ)": {"highest_filled": -5.11, "lowest_empty": -3.32}}}, "HfO₂": {"is": "amorphous HfO₂ with 6.7 OH per nm²", "note": "This is one patch of 1.2 nm² of one glass, whose sites differ from each other and from other patches'.", "slab's_band_edges_from_the_vacuum_eV": {"r²SCAN+rVV10": {"highest_filled": -5.69, "lowest_empty": -1.4}, "HSE06-D3(BJ)": {"highest_filled": -6.39, "lowest_empty": -1.07}}}}, "precursor_on_the_clean_surfaces": {"H-terminated Ge": {"cell": "1.28 nm², 80 atoms before the gas, 2×2 k-points and 510 eV", "whole_molecule": {"held_by": "no bond or hydrogen bond, going by distances", "shortest_distances_Å": {"its Hf to the face's H": 3.11}, "binding_energy_eV": {"r²SCAN+rVV10": -0.7, "rev-vdW-DF2": -0.6, "optB88-vdW": -0.85, "HSE06-D3(BJ)": -0.85, "ωB97M-V": -0.81, "spread": "0.25 eV (36%)"}, "vibrations": "calculated", "desorption": {"log10_rate_constant_per_second": {"r²SCAN+rVV10": [11.8, "at once", "at once"], "rev-vdW-DF2": ["at once", "at once", "at once"], "optB88-vdW": [10.0, 11.8, 12.9], "HSE06-D3(BJ)": [10.1, 11.8, 12.9], "ωB97M-V": [10.5, 12.2, "at once"]}}}, "fastest_reaction_by_r²SCAN+rVV10_at_250_C": {"equation": "Ge–H* + Hf(NMe₂)₄ → Ge–Hf(NMe₂)₃* + HNMe₂", "sort": "exchange of its NMe₂ with the face's Ge–H", "lengths_at_its_top_Å": {"Ge–H, parting": 1.74, "H–N, forming": 1.46, "Hf–Ge, forming": 4.39}, "desorption_barrier_of_the_by_product_eV": {"r²SCAN+rVV10": 0.4, "rev-vdW-DF2": 0.34, "optB88-vdW": 0.44, "HSE06-D3(BJ)": 0.33, "ωB97M-V": 0.42, "spread": "0.11 eV (27%)"}, "vibrations": "calculated"}, "other_reactions": [{"equation": "Ge–H* + Hf(NMe₂)₄ → Ge–NMe₂* + HfH(NMe₂)₃", "doubts": ["Some of these results are doubtful; see the notes after them."], "notes_on_the_results": {"doubts": ["Another proposed path, which might be lower, came to nothing in DFT."]}}]}, "HfO₂": {"cell": "1.19 nm², 105 atoms before the gas, 1×1 k-points and 540 eV", "doubts": ["Some of these results are doubtful; see the notes after them."], "whole_molecule": {"held_by": "1 bond between its Hf and the face's O, 1 bond between its N and the face's Hf and 1 hydrogen bond between its N and the face's H", "shortest_distances_Å": {"its Hf to the face's O": 2.13, "its N to the face's Hf": 2.33, "its N to the face's H": 1.88}, "its_most_stretched_bond": "Hf–N, by 11%", "bader_charge_of_the_bound_molecule_e": 0.07, "binding_energy_eV": {"r²SCAN+rVV10": -2.19, "rev-vdW-DF2": -1.83, "optB88-vdW": -2.14, "HSE06-D3(BJ)": -2.18, "ωB97M-V": -2.24, "spread": "0.41 eV (19%)"}, "vibrations": "calculated", "desorption": {"log10_rate_constant_per_second": {"r²SCAN+rVV10": [-2.5, 2.2, 5.5], "rev-vdW-DF2": [1.7, 5.7, 8.3], "optB88-vdW": [-1.9, 2.7, 5.9], "HSE06-D3(BJ)": [-2.4, 2.3, 5.5], "ωB97M-V": [-3.2, 1.7, 5.0], "spread": [4.9, 4.0, 3.3]}}}, "fastest_reaction_by_r²SCAN+rVV10_at_250_C": {"equation": "O–H* + Hf(NMe₂)₄ → O–Hf(NMe₂)₃* + HNMe₂", "doubts": ["Some of these results are doubtful; see the notes after them."], "sort": "exchange of its NMe₂ with the face's O–H", "lengths_at_its_top_Å": {"O–H, parting": 1.1, "H–N, forming": 1.5, "Hf–O, forming": 2.56}, "desorption_barrier_of_the_by_product_eV": {"r²SCAN+rVV10": 1.08, "rev-vdW-DF2": 0.94, "optB88-vdW": 1.08, "HSE06-D3(BJ)": 0.92, "ωB97M-V": 1.17, "spread": "0.25 eV (23%)"}, "vibrations": "calculated and estimated", "notes_on_the_results": {"doubts": ["Another proposed path, which might be lower, came to nothing in DFT."]}}, "other_reactions": [{"equation": "Hf(NMe₂)₄ → HfC₈H₂₄N₄(H)*, with what it took from the face in brackets", "no_result": "DFT followed it, but its top, its product or its rate was unsound, so its values are left out. As calculated it wasn't clearly faster than those that are given, though it might be."}, {"equation": "Hf(NMe₂)₄ → Hf(NMe₂)₃* + NMe₂*", "no_result": "DFT followed it, but its top, its product or its rate was unsound, so its values are left out. As calculated it wasn't clearly faster than those that are given, though it might be."}], "notes_on_the_results": {"doubts": ["The face has rearranged under the bound molecule, in that 1 of its Hf–O bonds parted. The binding includes that, and no barrier to it was searched for."]}}}, "inhibitor_on_the_clean_surfaces": {"H-terminated Ge": {"cell": "1.28 nm², 80 atoms before the gas, 2×2 k-points and 510 eV", "whole_molecule": {"held_by": "no bond or hydrogen bond, going by distances", "shortest_distances_Å": {"its N to the face's H": 2.22}, "binding_energy_eV": {"r²SCAN+rVV10": -0.46, "rev-vdW-DF2": -0.44, "optB88-vdW": -0.61, "HSE06-D3(BJ)": -0.59, "ωB97M-V": -0.52, "spread": "0.17 eV (37%)"}, "vibrations": "calculated", "desorption": {"log10_rate_constant_per_second": {"r²SCAN+rVV10": [12.5, "at once", "at once"], "rev-vdW-DF2": [12.8, "at once", "at once"], "optB88-vdW": [10.8, 12.0, 12.8], "HSE06-D3(BJ)": [11.0, 12.2, 12.9], "ωB97M-V": [11.8, 12.8, "at once"], "spread": [2.0, null, null]}}}, "fastest_reaction_by_r²SCAN+rVV10_at_250_C": {"equation": "Ge–H* + SiMe₃(NMe₂) → Ge–SiMe₃* + HNMe₂", "sort": "exchange of its NMe₂ with the face's Ge–H", "lengths_at_its_top_Å": {"Ge–H, parting": 2.45, "H–N, forming": 1.02, "Si–Ge, forming": 2.81}, "reaction_energy_with_the_by_product_in_the_gas_eV": {"r²SCAN+rVV10": -0.09, "rev-vdW-DF2": -0.13, "optB88-vdW": -0.19, "HSE06-D3(BJ)": -0.34, "ωB97M-V": -0.1, "spread": "0.25 eV"}, "desorption_barrier_of_the_by_product_eV": {"r²SCAN+rVV10": 0.31, "rev-vdW-DF2": 0.29, "optB88-vdW": 0.39, "HSE06-D3(BJ)": 0.35, "ωB97M-V": 0.35, "spread": "0.10 eV (32%)"}, "vibrations": "calculated", "log10_prefactor_per_second_at_250_C": 11.0}, "other_reactions": [{"equation": "Ge–H* + SiMe₃(NMe₂) → Ge–NMe₂* + SiHMe₃", "r²SCAN+rVV10": {"reaction_energy_with_the_by_product_in_the_gas_eV": 0.35}}]}, "HfO₂": {"cell": "1.19 nm², 105 atoms before the gas, 1×1 k-points and 540 eV", "whole_molecule": {"held_by": "1 bond between its N and the face's Hf", "shortest_distances_Å": {"its N to the face's Hf": 2.73}, "its_most_stretched_bond": "Si–N, by 4%", "bader_charge_of_the_bound_molecule_e": 0.02, "binding_energy_eV": {"r²SCAN+rVV10": -1.17, "rev-vdW-DF2": -0.89, "optB88-vdW": -1.18, "HSE06-D3(BJ)": -1.27, "ωB97M-V": -1.31, "spread": "0.42 eV (36%)"}, "vibrations": "calculated", "desorption": {"log10_prefactor_per_second_at_250_C": 19.3, "log10_rate_constant_per_second": {"r²SCAN+rVV10": [6.9, 9.3, 10.9], "rev-vdW-DF2": [10.4, 12.1, "at once"], "optB88-vdW": [6.9, 9.3, 10.9], "HSE06-D3(BJ)": [5.8, 8.4, 10.1], "ωB97M-V": [5.3, 8.0, 9.8], "spread": [5.1, 4.1, null]}}}, "fastest_reaction_by_r²SCAN+rVV10_at_250_C": {"equation": "O–H* + SiMe₃(NMe₂) → O–SiMe₃* + HNMe₂", "sort": "exchange of its NMe₂ with the face's O–H", "lengths_at_its_top_Å": {"O–H, parting": 1.67, "H–N, forming": 1.04, "Si–O, forming": 1.85}, "reaction_energy_with_the_by_product_in_the_gas_eV": {"r²SCAN+rVV10": -0.96, "rev-vdW-DF2": -0.85, "optB88-vdW": -0.94, "HSE06-D3(BJ)": -1.02, "ωB97M-V": -0.95, "spread": "0.17 eV (18%)"}, "desorption_barrier_of_the_by_product_eV": {"r²SCAN+rVV10": 0.95, "rev-vdW-DF2": 0.84, "optB88-vdW": 1.01, "HSE06-D3(BJ)": 0.97, "ωB97M-V": 0.93, "spread": "0.17 eV (18%)"}, "vibrations": "calculated", "log10_prefactor_per_second_at_250_C": 11.8}, "other_reactions": [{"equation": "SiMe₃(NMe₂) → SiMe₃* + NMe₂*, with further changes of bonds", "doubts": ["Some of these results are doubtful; see the notes after them."], "r²SCAN+rVV10": {"reaction_energy_eV": -1.41}, "notes_on_the_results": {"doubts": ["Bonds other than its own changed too, and the energies include that.", "Its reaction energy is that of a lower form of the product, to which no way was calculated."]}}]}}, "inhibitor_layers": {"H-terminated Ge": {"form": "a layer of SiC₃H₉ from SiMe₃(NMe₂), held by Si–Ge bonds, in place of some of the face's H (SiMe₃(NMe₂) + H* → SiC₃H₉* + C₂H₇N)", "molecules_in_the_cell": 4, "molecules_per_nm2": 3.1, "height_Å": 4.2, "bonds_to_the_face": {"Si–Ge": {"for_each_molecule": 1.0, "mean_Å": 2.4}}, "share_of_the_face_hidden_from_above": 0.92, "widest_opening_from_above_Å": 1.2, "widest_opening_with_one_missing_Å": 4.1, "energy_of_adding_the_first_eV": {"r²SCAN+rVV10": -0.1, "rev-vdW-DF2": -0.12, "optB88-vdW": -0.19, "HSE06-D3(BJ)": -0.36, "ωB97M-V": -0.12, "spread": "0.26 eV (260%)"}, "notes_on_the_results": {"doubts": ["By r²SCAN+rVV10 this form wouldn't be taken up in 100 s at 100 Pa and then stay for a second, between 100 and 300 °C, so the layer may not form.", "At 200 °C, with the inhibitor at 100 Pa and what it gives off at 0.1 Pa, this layer's free energy is about 0.3 eV a cell above that of a layer of 2 molecules, by r²SCAN+rVV10 and a lone molecule's thermal terms. So it would fill only with more of the inhibitor, or less of that gas."]}}, "HfO₂": {"height_Å": 3.5, "bonds_to_the_face": {"Si–O": {"for_each_molecule": 1.0, "mean_Å": 1.66}}, "share_of_the_face_hidden_from_above": 0.76, "widest_opening_from_above_Å": 3.5, "widest_opening_with_one_missing_Å": 5.1, "face's_protons_left_in_the_cell": {"O–H": 5}, "energy_of_adding_the_first_eV": {"r²SCAN+rVV10": -1.02, "rev-vdW-DF2": -0.89, "optB88-vdW": -1.01, "HSE06-D3(BJ)": -1.08, "ωB97M-V": -1.03, "spread": "0.19 eV (19%)"}, "loss_by_heat": {"equation": "C₃H₉OSi* + H* → C₃H₁₀OSi", "note": "In r²SCAN+rVV10 its top is crossed far faster than this, and the rate is set by the escape of what leaves.", "reaction_energy_with_the_by_product_adsorbed_eV": {"r²SCAN+rVV10": 0.79, "rev-vdW-DF2": 0.72, "optB88-vdW": 0.72, "HSE06-D3(BJ)": 0.78, "ωB97M-V": 0.82, "spread": "0.10 eV (13%)"}, "reaction_energy_with_the_by_product_in_the_gas_eV": {"r²SCAN+rVV10": 2.28, "rev-vdW-DF2": 2.02, "optB88-vdW": 2.25, "HSE06-D3(BJ)": 2.31, "ωB97M-V": 2.36, "spread": "0.34 eV (15%)"}, "vibrations": "calculated", "log10_rate_per_molecule_per_second": {"r²SCAN+rVV10": [-7.8, -2.8, 0.5], "rev-vdW-DF2": [-4.7, -0.3, 2.6], "optB88-vdW": [-7.4, 0.8], "HSE06-D3(BJ)": [-8.2, -3.1, 0.3], "ωB97M-V": [-8.7, -3.6, -0.1]}}, "loss_by_H₂O": {"equation": "C₃H₉OSi* + H₂O → C₃H₁₀OSi + OH*", "reaction_energy_with_the_by_product_in_the_gas_eV": {"r²SCAN+rVV10": 0.47, "rev-vdW-DF2": 0.45, "optB88-vdW": 0.6, "HSE06-D3(BJ)": 0.62, "ωB97M-V": 0.55, "spread": "0.17 eV (36%)"}, "vibrations": "calculated", "log10_rate_per_molecule_per_second": {"r²SCAN+rVV10": [0.6, 1.0, 1.1], "rev-vdW-DF2": [0.1, 0.3, 0.5], "optB88-vdW": [0.1, 0.5, 0.7], "HSE06-D3(BJ)": [-0.7, -0.3, 0.0], "ωB97M-V": [-0.4, 0.3, 0.5], "spread": [1.3, 1.3, 1.1]}}}}, "precursor_on_a_full_layer": {"H-terminated Ge": "It wasn't calculated, since this layer isn't shown to stay at any of these temperatures, by any of the methods.", "HfO₂": {"note": "These take the layer as given, though r²SCAN+rVV10 doesn't show it to stay at 350 °C.", "cell": "1.19 nm², with 141 atoms in the slab and its layer, 1×1 k-points and a cutoff of 540 eV", "not_searched": ["The clean face's reaction Hf(NMe₂)₄ → Hf(NMe₂)₃* + NMe₂* wasn't searched here."], "whole_molecule": {"held_by": "no bond or hydrogen bond, going by distances", "shortest_distances_Å": {"its N to an inhibitor's H": 2.48}, "height_of_its_Hf_above_the_undisturbed_layer's_highest_heavy_atom_Å": 0.6, "bader_charge_of_the_bound_molecule_e": 0.01, "binding_energy_eV": {"r²SCAN+rVV10": -0.94, "rev-vdW-DF2": -0.76, "optB88-vdW": -1.22, "HSE06-D3(BJ)": -1.06, "ωB97M-V": -1.1, "spread": "0.46 eV (49%)"}, "vibrations": "estimated", "desorption": {"log10_prefactor_per_second_at_250_C": 19.1, "log10_rate_constant_per_second": {"r²SCAN+rVV10": [9.2, 11.1, 12.4], "rev-vdW-DF2": [11.4, 12.9, "at once"], "optB88-vdW": [5.9, 8.5, 10.1], "HSE06-D3(BJ)": [7.8, 10.0, 11.4], "ωB97M-V": [7.3, 9.6, 11.1], "spread": [5.5, 4.4, null]}}}, "fastest_reaction_by_r²SCAN+rVV10_at_250_C": {"equation": "Hf(NMe₂)₄ → HfC₈H₂₄N₄(H)*, with what it took from the face in brackets", "doubts": ["Some of these results are doubtful; see the notes after them."], "sort": "a reaction in which the face's O–H bond parts", "lengths_at_its_top_Å": {"O–H, parting": 1.2, "N–H, forming": 1.34}, "reaction_energy_eV": {"r²SCAN+rVV10": -0.79, "rev-vdW-DF2": -0.58, "optB88-vdW": -1.09, "HSE06-D3(BJ)": -0.82, "ωB97M-V": -0.91, "spread": "0.51 eV (65%)"}, "vibrations": "calculated and estimated", "log10_prefactor_per_second_at_250_C": 10.8, "notes_on_the_results": {"doubts": ["By r²SCAN+rVV10 at 250 °C its product mostly falls back, so its rate rests on the assumed further step, and would be higher if that is quicker.", "Its product has a HfC₈H₂₅N₄ with no bond to the face or the layer. Whether that would stay wasn't calculated."]}}, "other_reactions": [{"equation": "O–H* + Hf(NMe₂)₄ → O–Hf(NMe₂)₃* + HNMe₂", "doubts": ["Some of these results are doubtful; see the notes after them."], "notes_on_the_results": {"doubts": ["The search drew one of the face's own O atoms 2.1 Å up in the products, and the energies include that. No barrier to that was calculated.", "Other bonds changed too, or an inhibitor was pushed up, and the energies include that."]}}, {"equation": "O–[C₃H₉Si]* + Hf(NMe₂)₄ → O–Hf(NMe₂)₃* + [C₃H₉Si]NMe₂, where the inhibitor's group is in square brackets", "doubts": ["Some of these results are doubtful; see the notes after them."], "notes_on_the_results": {"doubts": ["Its saddle wasn't followed down to the reactants and the products.", "Other bonds changed too, or an inhibitor was pushed up, and the energies include that."]}}]}}, "precursor_on_a_layer_with_one_molecule_missing": {"H-terminated Ge": "It wasn't calculated, since this layer isn't shown to stay at any of these temperatures, by any of the methods.", "HfO₂": {"note": "These take the layer as given, though r²SCAN+rVV10 doesn't show it to stay at 350 °C.", "cell": "1.19 nm², with 129 atoms in the slab and its layer, 1×1 k-points and a cutoff of 540 eV", "not_searched": ["The clean face's reaction Hf(NMe₂)₄ → Hf(NMe₂)₃* + NMe₂* wasn't searched here."], "whole_molecule": {"held_by": "no bond or hydrogen bond, going by distances", "shortest_distances_Å": {"its H to the face's Hf": 2.69}, "height_of_its_Hf_above_the_undisturbed_layer's_highest_heavy_atom_Å": 0.2, "bader_charge_of_the_bound_molecule_e": 0.01, "binding_energy_eV": {"r²SCAN+rVV10": -1.04, "rev-vdW-DF2": -0.9, "optB88-vdW": -1.33, "HSE06-D3(BJ)": -1.25, "ωB97M-V": -1.15, "spread": "0.43 eV (41%)"}, "vibrations": "estimated", "desorption": {"log10_prefactor_per_second_at_250_C": 19.1, "log10_rate_constant_per_second": {"r²SCAN+rVV10": [8.1, 10.2, 11.6], "rev-vdW-DF2": [9.7, 11.5, 12.7], "optB88-vdW": [4.6, 7.4, 9.3], "HSE06-D3(BJ)": [5.6, 8.2, 9.9], "ωB97M-V": [6.8, 9.1, 10.7], "spread": [5.1, 4.1, 3.4]}}}, "other_reactions": [{"doubts": ["Its top is a structure with a sum of its reacting bonds' lengths held where, in DFT's own scan along that, the force on its spring changed sign.", "Some of these results are doubtful; see the notes after them."], "notes_on_the_results": {"doubts": ["Its top is a constrained structure, and no saddle.", "Other bonds changed too, or an inhibitor was pushed up, and the energies include that."]}}]}}, "comparison": {"about": "These are calculated steps on ideal slabs, and no forecast of whether or where a film grows, even where the methods agree. A rule that we built on such steps called 22 of 50 published cases of selective deposition rightly (44%), where always saying “no selectivity” gets 25. What follows comes from the same states as the rates above. The precursor's uptake is how often an empty site gains it for at least a second. Where the bound molecule stays that long, every collision is assumed to count, less any that a calculated saddle before that state turns back. Otherwise it's the collisions times the chance of its likeliest reaction that leaves its central atom there. It has a range where a product can fall back or carry that atom off, or where the whole molecule, if it ignored its neighbours, would fill most sites but leaves within a second, as the further step that uses that state up takes a second or no time. Where r²SCAN+rVV10 has a by-product leave within that second, its calculated exit is the further step, and gives no range. By our own criterion the inhibitor stays where a lone molecule takes the layer's form within 100 s at 100 Pa, and then can't return to the gas within a second. A form that loses an H to a metal, or an acidic one to a bare metallic nitride's N or a metal's adsorbed O (whose hop to the metal is assumed), stays instead unless it's over 0.2 eV uphill in free energy, with that H adsorbed or gone as H₂ at 0.1 Pa, and always where we lack the H's energy. The layer is then taken to be complete, unless heat removes one of its molecules, or takes one over the top of a scission on a metal (other than a β hydrogen's), within a second, which may only thin it, and the precursor then has no rate. Nor has it where a form that wouldn't last crosses such a top, or loses one of two fragments other than H, sooner than it returns to the gas. Otherwise, where no form stays the surface is taken to be clean, though a few molecules may still break there, and where only another form does, whose layer wasn't calculated, the precursor has no rate. A layer is full by our own cut-off on what a further molecule gains, and a missing molecule's site is as it was before the inhibitor came. Further bonds, cross-links and reactions of a molecule's leftover ligands are left out, and only a few sorts of loss were searched. A form that has given off a by-product is assumed not to return, though on a hydroxylated oxide it might, by taking a neighbouring OH's proton.", "the_inhibitor's_fate": {"H-terminated Ge": {"r²SCAN+rVV10": ["reacts too slowly to stay", "reacts too slowly to stay", "reacts too slowly to stay"], "rev-vdW-DF2": ["reacts too slowly to stay", "reacts too slowly to stay", "reacts too slowly to stay"], "optB88-vdW": ["reacts too slowly to stay", "reacts too slowly to stay", "reacts too slowly to stay"], "HSE06-D3(BJ)": ["reacts too slowly to stay", "reacts too slowly to stay", "reacts too slowly to stay"], "ωB97M-V": ["reacts too slowly to stay", "reacts too slowly to stay", "reacts too slowly to stay"]}, "HfO₂": {"r²SCAN+rVV10": ["stays", "stays", "thins or decomposes"], "rev-vdW-DF2": ["stays", "stays", "thins or decomposes"], "optB88-vdW": ["stays", "stays", "thins or decomposes"], "HSE06-D3(BJ)": ["stays", "stays", "thins or decomposes"], "ωB97M-V": ["stays", "stays", "stays"]}}, "log10_of_the_precursor's_uptake_on_H-terminated Ge_over_that_on_HfO₂": {"without the inhibitor": {"r²SCAN+rVV10": [-2.6, -3.3, -3.8], "rev-vdW-DF2": [-2.9, -3.6, -3.9], "optB88-vdW": [-0.6, -1.6, -2.3], "HSE06-D3(BJ)": [-2.3, -2.9], "ωB97M-V": [-4.3, -4.7, -5.0]}}, "at_250_C": {"the inhibitor": "By r²SCAN+rVV10, on H-terminated Ge the inhibitor reacts too slowly to stay, and on HfO₂ it stays. On HfO₂ heat removes a better-held molecule of the layer in about 10^3 s (C₃H₉OSi* + H* → C₃H₁₀OSi, +2.3 eV). What that leaves can differ from the calculated gap. On HfO₂ H₂O removes a better-held molecule of the layer in about 10^-1 s (C₃H₉OSi* + H₂O → C₃H₁₀OSi + OH*, +0.5 eV). What that leaves can differ from the calculated gap. On HfO₂ one more molecule would still lower the free energy, by about 0.8 eV, so a real layer is probably denser, and may block better. The film's own surface is like HfO₂, so in this model further doses of the inhibitor would fare on the film as they do there.", "without the inhibitor": "By r²SCAN+rVV10, on H-terminated Ge the precursor is taken up by reacting (Ge–H* + Hf(NMe₂)₄ → Ge–Hf(NMe₂)₃* + HNMe₂), at about 10^1 s⁻¹. On H-terminated Ge every H is taken to stay, but some may leave as H₂ at this temperature, and the uptake at the freed atoms, which is left out, could be far faster and so overturn any lead of the other face's. On HfO₂ the precursor is taken up by reacting (O–H* + Hf(NMe₂)₄ → O–Hf(NMe₂)₃* + HNMe₂), at about 10^4 s⁻¹. Its calculated uptake is at least tenfold faster on HfO₂ by all 5 methods. It's over 1 s⁻¹ on both by r²SCAN+rVV10, rev-vdW-DF2, optB88-vdW and HSE06-D3(BJ)."}}, "run_times": {"about": "Measured hours of all the calculations that this pair draws on, most of which other records share. A card is a GPU.", "programs": ["dft", "dft", "PET-MAD-S 1.6.0", "dft-python", "simple-dftd3 1.7"], "r²SCAN+rVV10": {"core_hours": 1015.36}, "rev-vdW-DF2": {"core_hours": 51.7}, "optB88-vdW": {"core_hours": 52.1}, "HSE06-D3(BJ)": {"core_hours": 151.01, "card_hours": 0.42}, "ωB97M-V": {"core_hours": 612.79, "card_hours": 0.9}, "searches, and other runs": {"core_hours": 601.8, "card_hours": 0.5}}}